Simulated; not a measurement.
{"formula": "AgTi2Te4", "space_group": "P-1", "property": "electric field gradients and quadrupole couplings", "method": {"name": "r²SCAN+rVV10", "program": "dft", "known_error": "In our tests on 74 crystals, none a known magnet or with a U, 83 quadrupole couplings lay typically 10% from the measured ones, but small ones can be far off, and in four salts with nearly degenerate d orbitals Fe's Mössbauer splittings were mostly 1.6 to 3 times too large."}, "notes": ["The gradients are for atoms at rest. Vzz is the tensor's principal value of largest size. A coupling is the size of eQVzz/h, for the isotope's tabulated quadrupole moment Q (Stone, IAEA, INDC(NDS)-0833, 2021). A site's number counts its element's sites in the structure's order.", "Spin–orbit coupling is left out, which can move the gradients at and beside Te. In our tests it moved some heavy elements' by next to nothing, and Bi's in Bi₂Se₃ by over half.", "The gradients are those of the magnetic state, whose order, uneven filling of the orbitals or slight distortion can give a site a gradient or an asymmetry that the structure's symmetry forbids. Where it makes a site's atoms differ, the largest is given. An NQR line leaves out the hyperfine field of that order, which would split it.", "The remaining notes are on the crystal's structure and ground state.", "r²SCAN+rVV10 can give a metal moments that are too large, or that the real one lacks, and can choose the wrong order."], "caution": "Some of these results are doubtful; see the notes after them.", "values": {"sites": {"Ag": {"Vzz_1e21_V_per_m2": -1.92, "asymmetry": 0.11}, "Ti": {"Vzz_1e21_V_per_m2": 2.75, "asymmetry": 0.43, "Vzz_axis": "towards a neighbouring Te", "isotope": "49Ti", "quadrupole_coupling_size_MHz": 16.4, "highest_NQR_line_MHz": 3.45}, "Te1": {"Vzz_1e21_V_per_m2": 11.4, "asymmetry": 0.75}, "Te2": {"Vzz_1e21_V_per_m2": -11.1, "asymmetry": 0.59}}}, "structure": {"cell": {"a": 3.911, "b": 6.883, "c": 7.724, "alpha": 115.5, "beta": 103.18, "gamma": 90.61}, "sites": [["Ag", "1a", 0, 0, 0], ["Ti", "2i", 0.2127, 0.2809, 0.4934], ["Te", "2i", 0.1461, 0.4679, 0.24], ["Te", "2i", 0.3662, 0.0318, 0.7202]], "relaxed_in": "r²SCAN+rVV10", "starting_structure": "a calculated one from the Alexandria database"}, "ground_state": {"method": "r²SCAN+rVV10", "program": "dft", "energy_above_hull_meV_per_atom": 47, "magnetic_order": "antiferromagnetic", "kind_of_order_is_decided_in_this_method": false}, "notes_on_the_results": {"notes": ["At Ag, Te1 and Te2, a coarser mesh of k-points may change the gradient by up to a quarter, or by 0.04 × 10²¹ V/m² where it is small.", "The remaining notes are on the crystal's structure and ground state.", "The crystal's relaxation began in space group C2/m with 7 atoms in the primitive cell, and didn't keep that symmetry.", "The magnetic order is undecided, since the lowest states are too close to rank with confidence.", "The pattern of the opposed spins is in doubt, since the order that was lowest in rougher runs seems to lack a change of structure by which the ground state gained.", "Against the structure on which the magnetic orders were first compared, the lowest one's relaxation strains the crystal by up to 1.8% and shifts atoms by up to 0.13 Å."]}, "run_times": {"this_property": ["r²SCAN+rVV10 single point with electric field gradients, 2 runs (14 atoms, spin-polarised): 93 s (7×7×7 k-mesh) and 2.1 min (576 k-points) on 16 vCPUs (AMD EPYC)."]}}